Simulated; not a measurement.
{"formula": "BeP2O6", "space_group": "C222_1", "property": "dielectric response", "method": {"name": "r²SCAN perturbation theory, at 0 K", "program": "dft", "known_error": "In our tests against measurements, in r²SCAN, electronic permittivities of main-group and closed-shell compounds were typically 4% too high (65 crystals)."}, "notes": ["The indices and the reflectance, at normal incidence, hold well below the gap and above the vibrations, and the polarisability is by Clausius and Mossotti's relation. A single permittivity is a mean over directions, and the single index and the reflectance follow from the mean electronic permittivity. The principal indices are listed lowest first, and the birefringence is their spread.", "Tensors have x along a and y in the plane of a and b, and a Born tensor is that of the atom at its site's listed position, with a row for each direction of the field. An element's sites are numbered in the structure's order.", "The listed frequencies are harmonic, at Γ and transverse, with each degenerate set given once, and a negative one is imaginary. Stability away from Γ wasn't calculated.", "The remaining notes are on the crystal's structure and ground state.", "A real form can lie above another if it is made at high pressure or temperature. DFT can also misrank two forms, as r²SCAN puts rutile above anatase, and hcp Co above bcc.", "The gap in r²SCAN is typically 20 to 30% too narrow, by our tests."], "caution": "Some of these results are doubtful; see the notes after them.", "values": {"static_permittivity": null, "electronic_permittivity": 2.3, "ionic_permittivity": null, "refractive_index": 1.52, "principal_refractive_indices": [1.509, 1.514, 1.527], "birefringence": 0.017, "reflectance_below_the_gap": 0.042, "electronic_polarisability_Å3_per_formula_unit": 8.23, "static_permittivity_tensor": null, "electronic_permittivity_tensor": [[2.33, 0, 0], [0, 2.29, 0], [0, 0, 2.28]], "born_charges_e": [{"site": "Be", "mean": 2.24, "tensor": [[2.12, 0.16, 0.11], [0.26, 2.31, -0.21], [-0.02, 0.02, 2.29]]}, {"site": "P1", "mean": 3.52, "tensor": [[3.79, 0, 0], [0, 3.45, 0.67], [0, 0.35, 3.32]]}, {"site": "P2", "mean": 3.59, "tensor": [[3.97, 0, -0.03], [0, 3.72, 0], [-0.71, 0, 3.08]]}, {"site": "P3", "mean": 3.65, "tensor": [[3.89, -0.13, 0.1], [-0.43, 3.43, -0.02], [0, 0.29, 3.63]]}, {"site": "O1", "mean": -1.53, "tensor": [[-1.63, 0.87, -0.09], [0.74, -1.98, 0.16], [-0.15, 0.24, -0.98]]}, {"site": "O2", "mean": -1.5, "tensor": [[-1.16, 0.26, 0.3], [0.27, -1.69, -0.64], [0.35, -0.5, -1.66]]}, {"site": "O3", "mean": -1.7, "tensor": [[-2.46, 1.21, -0.27], [1.06, -1.64, 0.12], [-0.46, 0.24, -1.0]]}, {"site": "O4", "mean": -1.52, "tensor": [[-1.32, -0.3, 0.5], [-0.34, -1.4, 0.62], [0.55, 0.47, -1.84]]}, {"site": "O5", "mean": -1.63, "tensor": [[-1.75, -0.5, 0.83], [-0.46, -1.35, 0.54], [0.89, 0.54, -1.77]]}, {"site": "O6", "mean": -1.57, "tensor": [[-1.57, 0.39, -0.75], [0.46, -1.26, 0.59], [-0.71, 0.49, -1.88]]}], "infrared_active_frequencies_cm-1": [-27, -26, 69, 78, 79, 91, 99, 109, 127, 128, 148, 163, 183, 201, 210, 227, 238, 248, 257, 267, 283, 294, 341, 343, 366, 379, 383, 383, 389, 404, 407, 421, 424, 426, 427, 452, 456, 472, 473, 476, 513, 520, 521, 546, 564, 573, 640, 646, 658, 694, 695, 734, 738, 743, 746, 793, 794, 797, 811, 814, 818, 929, 967, 1001, 1073, 1077, 1108, 1165, 1175, 1226, 1239, 1245, 1271, 1285, 1290, 1304, 1336, 1385, 1406], "permittivity_that_each_adds": null, "other_optical_frequencies_cm-1": [74, 113, 176, 185, 216, 260, 292, 309, 370, 388, 438, 465, 479, 498, 523, 664, 680, 713, 754, 769, 1033, 1104, 1158, 1189, 1257, 1316], "highest_polar_longitudinal_frequency_cm-1": 1419}, "structure": {"cell": {"a": 10.16, "b": 9.907, "c": 9.063}, "sites": [["Be", "8c", 0.0948, 0.2391, 0.0432], ["P", "4a", 0.9123, 0, 0], ["P", "4b", 0, 0.4446, 0.25], ["P", "8c", 0.2332, 0.3778, 0.7899], ["O", "8c", 0.015, 0.1295, 0.5085], ["O", "8c", 0.0242, 0.3713, 0.1098], ["O", "8c", 0.1173, 0.4559, 0.7112], ["O", "8c", 0.1834, 0.2829, 0.9034], ["O", "8c", 0.1867, 0.0002, 0.3632], ["O", "8c", 0.1856, 0.1795, 0.1706]], "relaxed_in": "r²SCAN", "starting_structure": "a measured one from the Crystallography Open Database"}, "ground_state": {"method": "r²SCAN", "program": "dft", "energy_above_hull_meV_per_atom": 11, "magnetic_order": "none"}, "notes_on_the_results": {"notes": ["The static permittivity is too unsure to count as a result. A polar vibration, at 27i cm⁻¹, is too near zero to tell whether the crystal would distort, since for such a vibration a real frequency under 30 cm⁻¹ can't be told from an imaginary one. From the electrons and the real vibrations alone, the static permittivity would be 4.87 along a, 4.39 along b and 4.15 along c, with a mean of 4.47.", "The lowest optical vibration's kinetic energy is 73% O and 26% P, and the highest one's 61% O and 39% P.", "By site, the lowest vibration's kinetic energy is 24% O2, 23% O6 and 13% P2.", "The remaining notes are on the crystal's structure and ground state.", "The crystal lies 11 meV per atom above another structure of this formula, a measured one (COD 1007017) in space group P2_1/c."]}, "run_times": {"this_property": ["r²SCAN DFPT Γ-point phonons, permittivity and Born charges with their ground state (36 atoms, 32 k-points, further k-points of its own for the field's response): 93 s on 16 vCPUs (AMD EPYC)."]}}